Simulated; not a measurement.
{"formula": "V2AlC", "space_group": "P6_3/mmc", "property": "relaxed structure and ground state", "method": {"name": "OFR2", "program": "VASP 6.6.1", "in_general": "The crystal is relaxed with density functional theory in VASP, a plane-wave PAW code, using OFR2, a meta-GGA functional that takes the density's Laplacian in place of the orbitals' kinetic energy, with spin. DFT starts from a learned potential's guess (PET-MAD or PET-OMat) where that lies near the starting structure, and from the starting structure too where the guess goes far. A few collinear magnetic orders are tried wherever a moment survives, and the relaxation keeps the starting symmetry unless such an order lowers it. All this is at 0 K, for perfectly ordered crystals, without zero-point energy, spin–orbit coupling, a Hubbard U or long-range dispersion forces. VASP gives the energies, forces and stresses, and our own optimiser moves the atoms and the cell, with the stress corrected for the finite cutoff. In our tests 14 of 17 magnets with up to four atoms gave a result, for 4 to 38 core-hours each, and most larger ones hadn't after three hours on 16 CPUs. Its stress missed its energy's slope by enough to move the volumes of elemental H, Mn and Fe by 4 to 5%, and its forces on Zr were noisy by up to 0.08 eV/Å. Two elements that it doesn't take here converged in it to energies that seem too low by over 0.1 eV per atom, and a compound could do the same.", "caveats": ["In our tests this functional took one or more elements, which it isn't run on, to energies that seem too low by over 0.1 eV per atom. A compound could do the same."]}, "values": {"volume_Å3_per_atom": 11.76, "density_g_per_cm3": 4.97, "formation_energy_eV_per_atom": -0.586, "band_gap_eV": 0.0, "magnetic_order": "none"}, "structure": {"cell": {"a": 2.882, "c": 13.073}, "sites": [["V", "4f", "1/3", "2/3", 0.586], ["Al", "2c", "1/3", "2/3", 0.25], ["C", "2a", 0, 0, 0]], "relaxed_in": "OFR2", "starting_structure": "a calculated one from the Materials Project", "before_relaxation": {"space_group": "P6_3/mmc", "cell": {"a": 2.888, "c": 13.105}, "sites": [["V", "4f", "1/3", "2/3", 0.5864], ["Al", "2c", "1/3", "2/3", 0.25], ["C", "2a", 0, 0, 0]]}}, "notes_on_the_results": {"notes": ["Relaxed V₂AlC: space group P6_3/mmc, 8 atoms in the primitive cell, 11.76 Å³ per atom, 4.97 g/cm³", "Neighbours: V has 3 C at 2.01 Å, 3 Al at 2.71 Å and 9 V (3 at 2.80 and 6 at 2.88 Å). Al has 6 V at 2.71 Å and 6 Al at 2.88 Å [anticuboctahedron]. C has 6 V at 2.01 Å [CV₆ octahedron].", "Formation energy: −0.586 eV per atom, from bcc V (space group Im-3m), fcc Al (space group Fm-3m) and graphite (space group P6_3/mmc).", "Magnetism: no moments. No lower state came from starting with parallel or opposed spins. The first, coarse run had moments, which died in the relaxation.", "Band gap (OFR2): none, so it is a metal. The density of states at the Fermi level, averaged over about 0.1 eV, is 0.60 per eV per atom."]}, "run_times": {"this_calculation": ["VASP, OFR2 single point, 10 runs (8 atoms): from 80 s (363 k-points, light settings) to 13 min (363 k-points, spin-polarised, light settings) on 4 vCPUs (AMD EPYC), summing to 39 min.", "VASP, OFR2 single point, 2 runs (16 atoms, 216 k-points, spin-polarised, light settings): 8.2 to 8.3 min each on 16 vCPUs (AMD EPYC).", "The learned potential PET-OMat, finite-difference Hessian to precondition DFT's relaxation, 2 runs (8 atoms): 10 to 12 s each on 4 vCPUs (AMD EPYC).", "VASP, OFR2 relaxation, 2 runs (8 atoms, 300 k-points, spin-polarised, 3 steps): 7.3 to 8.2 min each on 16 vCPUs (AMD EPYC).", "VASP, OFR2 single point with band energies (8 atoms, 588 k-points, bands at 111 k-points): 2.4 min on 16 vCPUs (AMD EPYC).", "Together these used 12 vCPU-hours."]}}